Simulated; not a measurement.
{"formula": "LiGeBO4", "space_group": "I-4", "property": "point defect", "of": {"defect": "O vacancy"}, "method": {"name": "DD-RSH-CAM supercell at one k-point, with the atoms held where r²SCAN left them after a search in PBEsol, and corrected for its size", "program": "VASP 6.6.1, with our DFT code for the band gap and the permittivities, and pydefect 0.10.1 for the correction", "known_error": "Seven anion vacancies' levels were 0.2 eV from measured ones on average."}, "notes": ["Charges from +2 to 0 were calculated, in a supercell of 91 atoms whose images lie 10.1 Å apart. There, at one mean-value k-point, away from Γ, VASP relaxed eight defect structures with PBEsol, and then, with r²SCAN, the best at each charge that the defect held. A relaxation stops, often at its first step in the second functional, once it is predicted to gain under 4 meV more in the first or 8 meV in the second, and that gain is counted. One that runs out of steps may have up to 50 meV left. The size correction (after Kumagai and Oba) uses a static permittivity of 6.0 to 6.9 by axis.", "Only the nearest neighbours are listed, so longer bonds may be left out.", "The remaining notes are on the crystal's structure and ground state.", "The gap in r²SCAN is typically 20 to 30% too narrow, by our tests."], "caution": "Some of these results are doubtful; see the notes after them.", "values": {"host_band_gap_eV": 9.27, "stable_charges": [2, 1, 0], "further_charges_may_be_stable": true, "transition_levels": [{"charges": "+2/+1", "above_valence_band_eV": 4.56, "below_conduction_band_eV": 4.71}, {"charges": "+1/0", "above_valence_band_eV": 4.73, "below_conduction_band_eV": 4.54}]}, "structure": {"cell": {"a": 4.496, "c": 6.909}, "sites": [["Li", "2a", 0, 0, 0], ["Ge", "2b", 0, 0, 0.5], ["B", "2c", 0, 0.5, 0.25], ["O", "8g", 0.1706, 0.287, 0.3679]], "relaxed_in": "r²SCAN", "starting_structure": "a measured one from the Crystallography Open Database"}, "ground_state": {"method": "r²SCAN", "program": "our DFT code", "energy_above_hull_meV_per_atom": 0, "magnetic_order": "none"}, "notes_on_the_results": {"notes": ["VASP then ran DD-RSH-CAM on three of the defect's structures and on the perfect cell, with the atoms held. Those are the states that were stable in r²SCAN or might become so, and the hybrid hasn't tested any other charge. The valence-band top is the perfect cell's highest level, moved by r²SCAN's step from its k-point to the true top, and the gap of 9.3 eV is DD-RSH-CAM's by our DFT code. DD-RSH-CAM's share of exact exchange falls from 100% at short range to 35% at long range, which is the inverse of the crystal's electronic permittivity, and is half way between at 0.3 Å.", "As the Fermi level rises through the gap, the defect's charge goes from +2 to +1, then 0. (+2/+1) lies 4.56 eV above the valence-band top and 4.71 eV below the conduction-band bottom. (+1/0) lies 4.73 eV above the valence-band top and 4.54 eV below the conduction-band bottom. No negative state was found to be stable in the gap.", "Counting from the valence-band top, the study from r²SCAN's energies, in HSE06's gap of 6.8 eV, has (+2/+1) at 2.58 eV; (+1/0) at 2.84 eV. That puts (+2/+1) 4.20 eV and (+1/0) 3.94 eV below HSE06's conduction-band bottom.", "At a charge of +2, one Ge atom nearby moves 1.0 Å away from the site, and then has 4 O at 1.71 to 2.02 Å. At a charge of +1, with one unpaired electron and 48% of the atoms' spin on one Ge, its nearest B (at first 1.47 Å away) moves about 0.4 Å outwards, and its nearest Ge (at first 1.76 Å away) moves about 0.05 Å inwards. At a charge of 0, its nearest B (at first 1.47 Å away) moves by under 0.05 Å on average, and its nearest Ge (at first 1.76 Å away) moves about 0.35 Å inwards.", "At a charge of +1, DD-RSH-CAM leaves a force of 1.6 eV/Å, net of any in the perfect cell, on an atom, so that state might gain up to some tenths of an eV by relaxing.", "No run was made at a negative charge, since the search stops where PBEsol shows no level of the defect's own for more electrons, so such a state isn't ruled out.", "The charge +1 is stable by only 0.09 eV, which is within this method's error, so it may not be stable at all. In our tests on nine oxides of Zn, Cd or main-group metals, DD-RSH-CAM's gap was always wider than the measured one, by 0.7 eV on average. So this gap may be too wide, and levels may lie nearer one edge or both than is given."]}, "run_times": {"this_property": ["Our DFT code, r²SCAN DFPT permittivity and Born charges with their ground state (7 atoms, 5×5×5 k-mesh, further k-points of its own for the field's response): 9 s on 4 vCPUs (AMD EPYC).", "Our DFT code, RPA@r²SCAN dielectric matrix at one q-point with its ground state (7 atoms, 2×2×2 k-mesh, 627 empty bands, 150 eV screening cutoff): 9 s on 4 vCPUs (Intel Xeon).", "Our DFT code, DD-RSH-CAM single point (7 atoms, 75 k-points): 11 s on 16 vCPUs (Intel Xeon).", "Our DFT code, DD-RSH-CAM's screened stand-in single point with band energies (7 atoms, 75 k-points, bands at 3 k-points): 12 s on 16 vCPUs (AMD EPYC).", "Our DFT code, r²SCAN single point (7 atoms, 5×5×5 k-mesh): 3 s on 4 vCPUs (AMD EPYC 9R45).", "Our DFT code, HSE06 single point with band energies (7 atoms, 75 k-points, bands at 3 k-points): 15 s on 16 vCPUs (AMD EPYC).", "Our DFT code, r²SCAN single point with band energies (7 atoms, 245 k-points, bands at 4 k-points): 6 s on 4 vCPUs (AMD EPYC).", "Our DFT code, r²SCAN DFPT Γ-point phonons, permittivity and Born charges with their ground state (7 atoms, 5×5×5 k-mesh, further k-points of its own for the field's response): 13 s on 4 vCPUs (AMD EPYC 9R45).", "pydefect, finite-size charge corrections, 8 runs: 2 to 3 s each on 4 vCPUs, summing to 17 s.", "Its runs, timed or not, include those on the perfect crystal, and the semilocal search for the defect's structures."]}}